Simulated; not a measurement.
{"formula": "DyMn2", "space_group": "Fd-3m", "property": "Bader charges", "method": {"name": "r²SCAN, with Bader's analysis of the density", "program": "our DFT code", "known_error": "In our tests on ten compounds of lanthanides with 4f in the core, our DFT code's charge on the lanthanide was 0.03 to 0.08 e higher than VASP's, and no other element's differed by more."}, "notes": ["A Bader charge is not an oxidation state: in a salt it's usually smaller, and in an alloy it also counts how the atoms share the space.", "Our own script averages the atoms' charges, and gives any maximum of the density on a bond between two like atoms of a non-metal or metalloid to those atoms.", "Electrons between the atoms, as in an electride, count as an atom's unless the density has a maximum there.", "The remaining notes are on the crystal's structure and ground state.", "Dy is calculated as trivalent, with its 4f electrons held in the core, so their moment and levels are left out. Its PAW file is pslibrary's, regenerated with an added f projector that was set by agreement with VASP.", "r²SCAN can give a metal moments that are too large, or that the real one lacks, and can choose the wrong order.", "r²SCAN's large moments on Mn made several metals' volumes over 5% too large in our tests."], "caution": "The crystal's structure or ground state is in some doubt; see the notes after the results.", "structure": {"origin_choice": 2, "cell": {"a": 7.815}, "sites": [["Dy", "8a", 0.125, 0.125, 0.125], ["Mn", "16d", 0.5, 0.5, 0.5]], "relaxed_in": "r²SCAN", "starting_structure": "a calculated one from the Materials Project"}, "values": {"mean_charges_e": {"Dy": 1.25, "Mn": -0.62}, "mean_basin_volumes_Å3": {"Dy": 18.7, "Mn": 20.5}}, "ground_state": {"method": "r²SCAN", "program": "our DFT code", "energy_above_hull_meV_per_atom": 0, "magnetic_order_without_4f_moments": "antiferromagnetic"}, "notes_on_the_results": {"notes": ["The remaining notes are on the crystal's structure and ground state.", "In its magnetic order, a distortion strains the crystal by up to 0.8% and shifts atoms by up to 0.07 Å, which is averaged out in the structure that is given."]}, "run_times": {"this_property": ["Our DFT code, r²SCAN single point with Bader charges (12 atoms, 392 k-points, spin-polarised): 51 s on 16 vCPUs (AMD EPYC)."]}}